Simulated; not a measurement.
{"step": "Mo(CO)6* → Mo(CO)5* + CO*", "face": "tetragonal MoSi₂(110)", "about": "Part of a network of reactions for the thermal atomic layer deposition of MoSi2 on itself. The slab was cut from the crystal at rev-vdW-DF2's lattice (a = 3.215, c = 7.867 Å), and is 6.8 Å thick, with its lowest 50% of atoms held and Mo and Si outermost. In rev-vdW-DF2 its surface energy is 8% above that of the lowest face that was tried, (112), at chemical potentials midway between those of the film's equilibria with its two neighbouring solids. In rev-vdW-DF2's tests of this slab with Cl, CO and an adatom, a finer k-mesh than the energies' moved an energy of adsorption by up to 0.005 eV (0.2%), a wider cell (where the site was the same) by 0.007 eV (0.3%), and more held layers by 0.04 eV (2.1%), where the percentages are of those energies' mean size. The film is taken to be this form of the crystal, though it may grow in another, or be amorphous.", "method": "Plane-wave PAW DFT in our DFT code. rev-vdW-DF2 made the structures and vibrations, from starts that learned potentials proposed, and r²SCAN+rVV10, optB88-vdW and RPBE are single points on those structures. optB88-vdW is close kin to rev-vdW-DF2, so their agreement shows little, and RPBE has no dispersion, so it binds large fragments too weakly. A star marks what is adsorbed. Each fragment is alone in its cell on a clean face, where a film that grows is crowded and rough. Energies are electronic, with no zero-point energy unless they say so. The slab is Mo36Si72, with its lowest 54 atoms held, in a cell of 1.61 nm² by 27.5 Å, with a dipole correction. Its k-mesh is 2×2 shifted for structures and 3×3 shifted for energies, which are extrapolated from a Gaussian smearing of 0.2 eV. Each energy had a search for lower electronic states. rev-vdW-DF2's also tested for a magnet, and the other methods have spin only where it found one. Wavenumbers are with the slab held still, so by the reduced mass the stretch of a bond to one of its atoms is too low, by up to about half where that atom is much the lighter. Reactants and products are each at their lowest found, and apart, from runs that aren't among those timed here. For a metal complex that any cycle doses, a whole silane, H2, O2, O3 and N2O, that is only among the forms in which it lands from the gas. Free molecules and solids were relaxed in rev-vdW-DF2 too, in cells and meshes of their own, and each method has one cutoff for them and the slab. Atoms count as bonded within 1.22 times the sum of their covalent radii plus 0.1 Å, and hollows of different stacking aren't told apart.", "search": "The learned potential PET-MAD began 36 scans and 80 guesses with the bonds half made, and refined the lowest, which it also tried at 24 other places. Another learned potential climbed from 32 copies of the lowest tops. DFT tried 3 of the lowest paths, and a lower one may exist. Moves between sites and conformers are taken to be faster than the step. One calculator jumped between all these structures, which is the likely cause of any warning on its trajectory's energy.", "known_errors": ["Against 15 barriers of small molecules on Ru, Rh, Ir and NiAl, derived from measurements (three are those of functionals that match molecular beams, one of them RPBE), the mean absolute error was 0.41 eV (46% of the mean size) in rev-vdW-DF2, 0.50 (55%) in r²SCAN+rVV10, 0.35 (39%) in optB88-vdW and 0.16 (18%) in RPBE. On average rev-vdW-DF2 put the 7 from the gas 0.56 eV (77%) too low, the 5 splittings on the surface 0.29 eV (31%) too low and the 3 recombinations 0.28 eV (22%) too high. In rev-vdW-DF2, 29 differences between them of over 0.2 eV (0.87 on average) were 58% off, and 86% had the right sign. So rev-vdW-DF2 missed our pass mark (0.2 eV and 25%, with differences under 50% off and 85% right in sign). RPBE met it. Trends between faces are barely tested. No measured case had a halogen, a precursor or a large ligand, or was on Mo or a silicide.", "In all 26 whole reactions that were checked against tabulated enthalpies (of metal halides, carbonyls and RuO₄), all four methods put the way from the gaseous precursor to the film too far uphill, by a mean 1.6 to 1.9 eV a molecule (47% to 57% of the mean size). Their spread doesn't show this error, and how it's shared among the steps is unknown.", "A random 162 steps were searched again on PET-MAD alone, about three times as hard and from another seed. In rev-vdW-DF2 its top was over 0.1 eV lower (about 14% of a typical barrier) in 24, and that much higher in 11. Only 10 of the lower ones were converged saddles that lead to the products, and those were at most 0.5 eV lower.", "As a test of the program alone, VASP made r²SCAN+rVV10 single points on the same structures for 1099 steps of smaller fragments without spin. Its barriers differed from our DFT code's by a mean 0.004 eV (0.6% of their mean size), and by at most 0.03."], "outcome": "The top is a saddle that was converged on DFT's forces, with a negative curvature along its mode. DFT relaxations from its two sides gave the structures before and after it. Those could stop at 0.05 eV/Å, so either may be a shelf and no true minimum. It's the highest point of a path of several stages, not all of which DFT followed. The saddle's mode hardly changes the reacting Mo–C distance, so it's mainly another motion, such as a turn, a slide or an approach to the slab.", "top_above_the_reactants_eV": {"rev-vdW-DF2": 0.3, "r²SCAN+rVV10": 0.36, "optB88-vdW": 0.33, "RPBE": 0.31, "range": "0.06 eV, 18% of their mean size (0.06 eV without RPBE)"}, "top_above_the_free_molecule_eV": {"rev-vdW-DF2": -0.85, "r²SCAN+rVV10": -0.9, "optB88-vdW": -0.84, "RPBE": 0.99, "range": "1.89 eV, 211% of their mean size (0.06 eV without RPBE)", "signs": "differ, but only by RPBE's"}, "reaction_energy_eV": {"rev-vdW-DF2": -2.52, "r²SCAN+rVV10": -2.63, "optB88-vdW": -2.34, "RPBE": -2.19, "range": "0.44 eV, 18% of their mean size (0.29 eV without RPBE)", "signs": "agree"}, "rates": {"about": "By transition-state theory, at kT/h over the highest in free energy of the top and the two sides, with no tunnelling, diffusion or count of equivalent paths. Where two fragments meet, a constant is per site, and is to be multiplied by both coverages. The adsorbate's atoms vibrate harmonically on a rigid slab, with imaginary modes and those under 50 cm⁻¹ raised to that, which understates the entropy of what is loosely bound.", "°C": [200, 300, 400], "forward": {"rev-vdW-DF2_zero_point_change_to_the_top_eV": -0.01, "rev-vdW-DF2_prefactor_over_the_top_at_300_°C_per_s": "3.0e+12", "log10_rate_constant_per_s": {"rev-vdW-DF2": [9.4, 10.0, 10.3], "r²SCAN+rVV10": [8.8, 9.4, 9.9], "optB88-vdW": [9.1, 9.7, 10.1], "RPBE": [9.3, 9.8, 10.2], "range": [0.6, 0.6, 0.4], "range_without_RPBE": [0.6, 0.6, 0.4]}}, "backward": {"rev-vdW-DF2_zero_point_change_to_the_top_eV": -0.01, "rev-vdW-DF2_prefactor_over_the_top_at_300_°C_per_s": "1.2e+13", "log10_rate_constant_per_s": {"rev-vdW-DF2": [-16.9, -11.7, -8.0], "r²SCAN+rVV10": [-18.7, -13.1, -9.2], "optB88-vdW": [-15.3, -10.4, -6.8], "RPBE": [-13.6, -8.9, -5.6], "range": [5.1, 4.2, 3.6], "range_without_RPBE": [3.4, 2.7, 2.4]}}, "from_the_gas": {"about": "Of an ideal gas that is trapped at every collision, and then either leaves or takes this step, on 15 sites a nm².", "collisions_per_site_and_s_at_10_Pa": [5000.0, 4500.0, 4200.0], "log10_chance_per_collision": {"rev-vdW-DF2": [0.0, 0.0, 0.0], "r²SCAN+rVV10": [0.0, 0.0, 0.0], "optB88-vdW": [0.0, 0.0, 0.0], "RPBE": [-16.0, -14.1, -12.7], "range": [16.0, 14.1, 12.7], "range_without_RPBE": [0.0, 0.0, 0.0]}}}, "in_rev-vdW-DF2": {"apart": {"Mo(CO)6*": "C to 1 Mo (×3); O to 1 Mo (×3)", "Mo(CO)5*": "Mo to 2 Mo and 2 Si; C to 1 Mo (×2); O to 1 Mo (×2); C to 1 Mo and 2 Si", "CO*": "C to 1 Mo"}, "along_the_path": {"before": {"eV_against_the_top_on_the_structures_mesh": -0.29, "parting_Mo1–C2_Å": 2.12, "bonded": "C to 1 Mo (×3); O to 1 Mo (×3)"}, "top": {"eV_against_the_top_on_the_structures_mesh": 0.0, "parting_Mo1–C2_Å": 2.08, "bonded": "Mo to 1 Si; C to 1 Mo (×3); O to 1 Mo (×2)"}, "after": {"eV_against_the_top_on_the_structures_mesh": -0.92, "parting_Mo1–C2_Å": 2.85, "bonded": "Mo to 1 Mo and 1 Si; C to 1 Mo (×3); O to 1 Mo (×2)"}}, "at_the_top": {"bonds_to_the_slab_Å": {"Mo1–Si(s)": [3.17], "C2–Mo(s)": [2.54], "C10–Mo(s)": [2.33], "O11–Mo(s)": [2.26], "C12–Mo(s)": [2.33], "O13–Mo(s)": [2.26]}, "own_bonds_Å": {"Mo1–C2": 2.08, "C2–O3": 1.18, "Mo1–C4": 2.03, "C4–O5": 1.15, "Mo1–C6": 2.03, "C6–O7": 1.15, "Mo1–C8": 2.03, "C8–O9": 1.15, "Mo1–C10": 2.15, "C10–O11": 1.21, "Mo1–C12": 2.15, "C12–O13": 1.21}, "bader_charge_e": -1.1, "bader_charges_e": {"Mo1": 1.39, "C2": 0.65, "O3": -1.13, "C4": 0.87, "O5": -1.1, "C6": 0.86, "O7": -1.1, "C8": 0.86, "O9": -1.1, "C10": 0.49, "O11": -1.13, "C12": 0.48, "O13": -1.13}, "work_function_eV": {"clean": 4.45, "with_it": 5.01}, "d_band_centre_of_the_bonded_atoms_when_clean_eV": -0.11, "largest_move_of_a_slab_atom_Å": 0.08, "wavenumbers_cm-1": "109i 32 40 41 55 58 64 73 84 95 105 116 117 209 219 311 324 329 338 358 365 386 390 408 410 428 456 479 486 499 551 553 571 1581 1590 1796 1969 1971 2024", "structure_Å": "Mo1 0.00 0.00 3.12; C2 -1.71 0.98 2.46; O3 -2.72 1.57 2.58; C4 1.35 -0.78 4.42; O5 2.07 -1.19 5.22; C6 -1.39 -0.94 4.28; O7 -2.14 -1.49 4.96; C8 0.12 1.67 4.27; O9 0.22 2.60 4.95; C10 1.72 0.75 2.08; O11 2.88 1.08 2.22; C12 0.22 -1.87 2.08; O13 0.52 -3.03 2.22; Si(s) 0.40 -0.23 -0.01; Mo(s) -1.83 1.06 -0.08; Mo(s) 2.65 1.07 -0.03; Mo(s) 0.40 -2.83 -0.03"}}, "notes": ["Mo(CO)6* is taken as it lands from the gas, with no full bond from its Mo to the slab. A form with one may be much lower, and may be the one in which it lands on another face.", "Whatever has over nine atoms other than H is in a wider cell than the rest. Each energy is taken against its own cell's clean slab.", "In RPBE the reactant lies above the free molecule at this structure, so that method's rates here mean little."], "doubts": ["Some of these results are doubtful; see the notes after them."], "notes_on_the_results": {"doubts": ["Mo(CO)5* has a pose 0.54 eV lower in rev-vdW-DF2 that counts as broken, though its Mo–C distance is only 2.95 Å, so its energy depends on where a bond is taken to end."]}, "run_times": ["a search for a fragment's poses with the learned potential PET-MAD (121 atoms): 1,542 s on 16 vCPUs (AMD EPYC).", "a search for a step's saddles with the learned potential PET-MAD (121 atoms): 9,063 s on 16 vCPUs (Intel Xeon).", "rev-vdW-DF2 search for a saddle and its ends in our DFT code, with the learned potential PET-MAD choosing the steps, 3 runs (121 atoms): 977 to 4,432 s each on 16 vCPUs (AMD EPYC).", "rev-vdW-DF2 relaxation of a slab in our DFT code (108 atoms): 53 s on 16 vCPUs (Intel Xeon).", "rev-vdW-DF2 single point on a slab in our DFT code, with a search for lower electronic states, 3 runs (108 to 121 atoms): 44 to 1,613 s each on 16 vCPUs (Intel Xeon).", "r²SCAN+rVV10 single point on a slab in our DFT code, with a search for lower electronic states, 2 runs (108 to 121 atoms): 241 to 384 s each on 16 vCPUs (AMD EPYC, Intel Xeon).", "optB88-vdW single point on a slab in our DFT code, with a search for lower electronic states, 2 runs (108 to 121 atoms): 92 to 124 s each on 16 vCPUs (AMD EPYC, Intel Xeon).", "RPBE single point on a slab in our DFT code, with a search for lower electronic states, 2 runs (108 to 121 atoms): 60 to 115 s each on 16 vCPUs (AMD EPYC, Intel Xeon).", "searches for saddles and their ends with a learned potential, and not DFT (121 atoms): 18 s on one shared H100.", "rev-vdW-DF2 relaxation of a held top in our DFT code, with the learned potential PET-MAD choosing the steps (121 atoms): 64 s on 16 vCPUs (AMD EPYC).", "rev-vdW-DF2 force constants of an adsorbate by finite differences in our DFT code, 3 runs (121 atoms): 501 to 623 s each on 16 vCPUs (AMD EPYC, Intel Xeon)."]}